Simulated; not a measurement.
{"material": "amorphous SiO₂/largely crystalline HfO₂ with an oxide layer of 75% Ac and 25% Mg", "family": "dipole layers between amorphous silica and largely crystalline hafnia", "design": {"dopant": "Mg", "codopant": "Ac", "share": 75}, "added_cations_1e14_per_cm2": {"Ac": 5.44, "Mg": 1.81}, "method": "Learned potentials made this structure. NEP89 quenched the two films, and PET-MAD relaxed them, and then, with every mass set to 25 u, melted the middle of the stack at 5000 K, held it at 3200 K for 4.5 ps, cooled it to 1400 K in 9 ps and then to 100 K, and relaxed it. r²SCAN at 500 eV (PAW, Γ point, dipole correction) then relaxed it for up to 12 steps, towards 0.12 eV/Å. Atoms tagged 0 stayed where the potentials put them, and those tagged 2 moved as one body. The undoped stacks' and crystalline oxides' values were calculated beforehand in the DFT code, with the same PAW files. A threshold shift is the vacuum step of a blank, which is the same stack with a layer of HfO₂, less this stack's.", "check_against_measurements": "This method missed its check: for six elements, differences between mean shifts were 0.32 V off, where 0.25 was allowed and predicting no change gives 0.44. That supports a large change's direction, and not its size. The other quantities are unchecked. No measured shift was compared for Ac.", "limits": "There is no silicon channel, gate metal or fixed charge, and the layer was put at the interface by hand. The potentials have no explicit long-range electrostatics. PET-MAD's energies favour large dipoles more than r²SCAN's do, so it probably exaggerates differences between layers. The slab's free faces can set its gap. The melt's height is fixed by an assumed volume for each oxide, which the added thickness mostly repeats.", "note": "This is one small glass. Its step scatters from glass to glass by 0.6 to 1.2 V, depending on the layer, so only the mean of many is a prediction. A state's shares are as the DFT code divides it among the atoms, and another division would give other shares.", "zero_of_the_shifts": "The blank only adds HfO₂ to HfO₂, which should shift nothing, yet its vacuum step lies 0.26 ± 0.05 V from that of the stack with no layer, for an unknown cause. So the zero of these shifts is unsure by about that much, and those from the blank were mostly more negative than the measured ones.", "threshold_shift_of_all_cells_V": {"mean": -0.437, "standard_error": 0.076, "cells": 127, "mean_from_the_stack_with_no_layer": -0.168}, "r2SCAN": {"vacuum_step_hafnia_less_silica_eV": -1.223, "slab_gap_eV": 4.423, "highest_filled_state_shares": {"O": 0.95, "Si": 0.0, "Hf": 0.03, "Ac": 0.02, "Mg": 0.0}, "lowest_empty_state_shares": {"O": 0.39, "Si": 0.0, "Hf": 0.61, "Ac": 0.0, "Mg": 0.0}, "threshold_shift_V": -0.554, "largest_force_left_eV_per_angstrom": 0.493, "dopants": {"Ac": {"effective_coordination_number": 5.97, "oxygen_bond_angstrom": 2.537, "share_of_its_oxygens_on_Si": 0.21, "share_of_its_oxygens_on_Hf": 0.82}, "Mg": {"effective_coordination_number": 3.94, "oxygen_bond_angstrom": 1.935, "share_of_its_oxygens_on_Si": 0.75, "share_of_its_oxygens_on_Hf": 0.38}}, "Si_O_Si_bridges": 43, "oxygens_on_one_Si": 10, "O_O_bonds": 0}, "structure_from_the_learned_potentials": {"cell_angstrom": [10.5, 10.5, 30.0], "elements": "O O Si O Si Si Si O O O O Si O O O O O O O Si O Si O Si O Si Si O O Si O Si O O O O O Si O O Si O Si Si O O Si O O O O Si Si O O O Si O Si O O O O O O O O Si O Si Si O O O O O Hf O O Hf Hf Hf O O Hf O O O O O Hf O O Hf Hf Hf Hf O O O O O Hf O Hf O O O Hf O O O O O O O Hf Hf Hf Hf Hf O Hf Hf O O O O O O Hf O O Hf O O O Hf O O Hf O O O O O O Ac Ac O O O O O Mg O Ac Ac Ac Ac O Mg O", "tags": "1010111001001001011010101001001001000011101110100000010011100111011000101121211111112112222112121211112112212112222211111121211111112111122111111111111111111111111", "positions_angstrom": [[3.49, 1.536, 10.199], [4.858, 1.587, 7.754], [4.959, 6.853, 9.639], [4.294, 5.002, 6.832], [0.474, 4.222, 11.662], [4.308, 1.63, 11.604], [3.153, 5.549, 11.868], [9.667, 4.363, 6.236], [8.791, 8.791, 8.38], [3.454, 1.678, 12.964], [9.619, 6.216, 7.9], [8.195, 3.984, 6.857], [5.314, 2.929, 11.601], [8.882, 0.385, 5.285], [7.023, 5.058, 6.501], [9.995, 3.76, 10.451], [2.601, 3.229, 6.02], [2.512, 8.82, 14.21], [7.852, 2.122, 10.524], [2.325, 1.642, 6.121], [9.473, 2.364, 14.765], [7.65, 1.052, 6.131], [2.667, 7.056, 12.206], [9.894, 7.629, 8.636], [4.94, 0.113, 11.577], [5.708, 5.776, 7.089], [1.197, 8.036, 6.36], [0.802, 0.715, 14.1], [0.794, 8.129, 7.958], [0.125, 5.529, 6.806], [5.972, 8.622, 13.013], [8.999, 10.402, 8.385], [2.305, 1.253, 7.724], [3.612, 4.93, 13.3], [0.942, 1.291, 5.378], [7.701, 0.554, 7.683], [5.988, 5.991, 8.676], [3.509, 1.893, 8.631], [7.408, 10.058, 11.253], [8.504, 7.268, 12.532], [6.516, 3.938, 12.072], [0.524, 9.231, 5.508], [5.972, 9.404, 11.612], [1.775, 7.646, 13.44], [0.53, 3.038, 12.766], [8.339, 3.732, 8.454], [10.275, 1.764, 13.493], [3.242, 3.494, 8.64], [4.696, 9.592, 7.197], [5.389, 7.23, 6.427], [7.774, 2.646, 6.078], [4.857, 0.524, 6.496], [4.173, 8.086, 7.105], [10.344, 5.592, 12.265], [3.883, 7.493, 8.598], [3.593, 0.827, 5.512], [8.436, 3.559, 10.03], [0.398, 8.138, 12.679], [9.926, 7.132, 11.835], [1.544, 5.079, 7.466], [6.196, 0.616, 5.597], [9.303, 1.0, 12.44], [7.412, 4.556, 10.828], [10.008, 7.362, 10.24], [0.556, 6.672, 5.739], [9.453, 0.296, 9.88], [1.991, 4.602, 11.223], [10.387, 0.167, 5.865], [2.803, 8.039, 6.244], [2.924, 4.26, 7.236], [8.494, 0.746, 11.09], [10.269, 0.291, 7.475], [6.942, 8.164, 18.308], [8.461, 0.909, 21.937], [6.118, 4.405, 22.891], [3.539, 1.078, 19.833], [1.843, 6.151, 23.868], [5.022, 6.118, 21.457], [9.583, 1.079, 17.103], [1.141, 6.032, 20.203], [3.312, 0.674, 17.645], [10.176, 2.954, 16.847], [0.702, 1.018, 20.4], [8.543, 7.833, 21.837], [9.528, 0.902, 23.646], [7.366, 2.792, 20.308], [2.702, 2.601, 21.997], [6.116, 0.904, 22.898], [8.314, 2.652, 23.993], [3.172, 7.903, 23.83], [7.006, 6.157, 22.273], [0.118, 7.215, 16.718], [9.686, 6.129, 19.492], [1.843, 9.648, 23.872], [4.121, 7.899, 21.948], [7.006, 2.653, 22.274], [5.377, 2.674, 19.215], [8.312, 6.146, 23.988], [7.201, 6.275, 20.214], [5.636, 3.945, 15.237], [9.479, 3.346, 18.652], [4.171, 8.055, 19.837], [9.53, 4.403, 23.633], [6.221, 0.876, 18.935], [7.434, 2.875, 15.072], [3.168, 0.9, 23.819], [0.091, 2.644, 22.93], [6.638, 1.172, 15.372], [7.006, 9.654, 22.276], [8.49, 4.506, 21.808], [2.604, 6.081, 21.902], [8.311, 9.648, 23.999], [0.09, 6.15, 22.932], [0.09, 9.648, 22.941], [6.115, 7.904, 22.9], [0.803, 4.398, 24.706], [4.102, 4.381, 22.003], [4.095, 0.899, 22.022], [5.637, 9.444, 19.227], [8.248, 4.546, 19.682], [5.11, 5.696, 14.642], [8.581, 4.174, 16.219], [9.528, 7.903, 23.642], [8.553, 7.868, 19.704], [3.17, 4.404, 23.818], [6.094, 5.346, 12.8], [1.926, 9.769, 18.181], [2.657, 9.706, 21.914], [3.751, 5.934, 16.148], [6.452, 4.295, 18.581], [1.691, 6.058, 16.503], [5.122, 9.71, 21.367], [0.803, 0.903, 24.715], [1.895, 2.592, 19.919], [8.675, 8.794, 15.447], [2.957, 0.755, 15.715], [2.19, 6.091, 18.503], [1.842, 2.649, 23.866], [0.802, 7.897, 24.713], [7.437, 9.521, 20.332], [1.332, 9.643, 20.064], [0.864, 4.114, 20.535], [3.743, 4.051, 19.883], [5.122, 2.608, 21.38], [1.166, 4.205, 16.095], [4.328, 2.479, 17.487], [1.586, 2.227, 17.948], [6.422, 9.368, 15.546], [8.842, 0.992, 19.453], [9.924, 9.267, 19.155], [4.706, 9.715, 17.455], [5.762, 8.03, 10.556], [4.298, 5.829, 10.713], [7.462, 3.2, 13.131], [6.726, 6.988, 12.105], [1.346, 6.513, 14.506], [8.988, 6.491, 15.033], [3.286, 3.019, 15.182], [0.221, 9.696, 16.228], [4.782, 6.071, 18.626], [6.543, 6.849, 15.255], [2.616, 0.161, 13.864], [0.957, 7.89, 20.801]]}, "structure_after_r2SCAN": {"cell_angstrom": [10.5, 10.5, 30.0], "elements": "O O Si O Si Si Si O O O O Si O O O O O O O Si O Si O Si O Si Si O O Si O Si O O O O O Si O O Si O Si Si O O Si O O O O Si Si O O O Si O Si O O O O O O O O Si O Si Si O O O O O Hf O O Hf Hf Hf O O Hf O O O O O Hf O O Hf Hf Hf Hf O O O O O Hf O Hf O O O Hf O O O O O O O Hf Hf Hf Hf Hf O Hf Hf O O O O O O Hf O O Hf O O O Hf O O Hf O O O O O O Ac Ac O O O O O Mg O Ac Ac Ac Ac O Mg O", "tags": "1010111001001001011010101001001001000011101110100000010011100111011000101121211111112112222112121211112112212112222211111121211111112111122111111111111111111111111", "positions_angstrom": [[3.401, 1.505, 10.174], [4.858, 1.587, 7.754], [4.92, 6.784, 9.653], [4.294, 5.002, 6.832], [0.367, 4.07, 11.612], [4.286, 1.496, 11.524], [3.032, 5.384, 11.742], [9.667, 4.363, 6.236], [8.791, 8.791, 8.38], [3.454, 1.358, 12.89], [9.619, 6.216, 7.9], [8.195, 3.984, 6.857], [5.249, 2.814, 11.588], [8.882, 0.385, 5.285], [7.023, 5.058, 6.501], [9.898, 3.505, 10.451], [2.601, 3.229, 6.02], [2.307, 8.565, 14.216], [7.714, 1.96, 10.423], [2.325, 1.642, 6.121], [9.396, 2.206, 14.732], [7.65, 1.052, 6.131], [2.55, 6.884, 12.147], [9.894, 7.629, 8.636], [5.05, 0.107, 11.25], [5.708, 5.776, 7.089], [1.197, 8.036, 6.36], [0.748, 0.586, 13.986], [0.794, 8.129, 7.958], [0.125, 5.529, 6.806], [5.86, 8.85, 12.986], [8.999, 10.402, 8.385], [2.305, 1.253, 7.724], [3.455, 4.708, 13.171], [0.942, 1.291, 5.378], [7.701, 0.554, 7.683], [5.988, 5.991, 8.676], [3.509, 1.893, 8.631], [7.461, 9.862, 11.115], [8.343, 7.109, 12.445], [6.424, 3.87, 12.011], [0.524, 9.231, 5.508], [5.965, 9.35, 11.481], [1.627, 7.383, 13.398], [0.467, 2.938, 12.769], [8.339, 3.732, 8.454], [10.197, 1.649, 13.448], [3.242, 3.494, 8.64], [4.696, 9.592, 7.197], [5.389, 7.23, 6.427], [7.774, 2.646, 6.078], [4.857, 0.524, 6.496], [4.173, 8.086, 7.105], [10.193, 5.441, 12.158], [3.883, 7.493, 8.598], [3.593, 0.827, 5.512], [8.342, 3.406, 10.007], [0.242, 7.933, 12.708], [9.771, 6.993, 11.784], [1.544, 5.079, 7.466], [6.196, 0.616, 5.597], [9.169, 0.942, 12.413], [7.33, 4.412, 10.762], [9.988, 7.34, 10.225], [0.556, 6.672, 5.739], [9.492, 0.295, 9.863], [1.852, 4.462, 11.102], [10.387, 0.167, 5.865], [2.803, 8.039, 6.244], [2.924, 4.26, 7.236], [8.439, 0.642, 11.031], [10.269, 0.291, 7.475], [6.685, 7.796, 18.213], [8.261, 0.556, 21.832], [5.923, 4.059, 22.782], [3.371, 0.774, 19.735], [1.648, 5.805, 23.759], [4.824, 5.778, 21.349], [9.525, 0.803, 17.009], [0.933, 5.711, 20.094], [3.122, 0.37, 17.555], [10.091, 2.68, 16.806], [0.517, 0.69, 20.292], [8.354, 7.486, 21.729], [9.333, 0.556, 23.537], [7.176, 2.462, 20.212], [2.505, 2.254, 21.9], [5.922, 0.558, 22.789], [8.119, 2.306, 23.883], [2.978, 7.557, 23.72], [6.811, 5.811, 22.164], [0.021, 6.924, 16.627], [9.488, 5.809, 19.386], [1.648, 9.302, 23.762], [3.913, 7.55, 21.837], [6.812, 2.308, 22.164], [5.194, 2.328, 19.117], [8.117, 5.801, 23.879], [7.002, 5.924, 20.114], [5.518, 3.769, 15.133], [9.349, 3.011, 18.611], [3.935, 7.744, 19.747], [9.335, 4.057, 23.524], [6.036, 0.529, 18.869], [7.341, 2.755, 15.03], [2.974, 0.555, 23.71], [-0.103, 2.299, 22.82], [6.639, 1.03, 15.367], [6.812, 9.309, 22.167], [8.307, 4.17, 21.702], [2.415, 5.722, 21.812], [8.117, 9.303, 23.89], [-0.104, 5.804, 22.823], [-0.104, 9.302, 22.832], [5.921, 7.558, 22.791], [0.608, 4.052, 24.597], [3.904, 4.04, 21.897], [3.899, 0.557, 21.918], [5.417, 9.108, 19.137], [8.062, 4.2, 19.561], [4.88, 5.462, 14.499], [8.47, 3.982, 16.231], [9.334, 7.557, 23.532], [8.322, 7.518, 19.586], [2.976, 4.059, 23.709], [5.869, 5.254, 12.635], [1.735, 9.466, 18.086], [2.456, 9.387, 21.818], [3.636, 5.751, 16.082], [6.279, 3.94, 18.468], [1.582, 5.777, 16.423], [4.921, 9.365, 21.285], [0.608, 0.557, 24.606], [1.702, 2.273, 19.838], [8.535, 8.485, 15.444], [2.828, 0.443, 15.623], [2.012, 5.753, 18.43], [1.647, 2.304, 23.757], [0.607, 7.551, 24.604], [7.224, 9.159, 20.226], [1.119, 9.301, 19.957], [0.707, 3.803, 20.49], [3.567, 3.689, 19.785], [4.931, 2.265, 21.298], [1.07, 3.93, 16.027], [4.197, 2.141, 17.382], [1.466, 1.958, 17.848], [6.306, 9.216, 15.522], [8.63, 0.642, 19.312], [9.731, 8.902, 19.136], [4.515, 9.413, 17.38], [5.665, 7.906, 10.635], [4.142, 5.706, 10.579], [7.406, 3.214, 13.105], [6.5, 7.052, 12.633], [1.224, 6.191, 14.404], [8.909, 6.22, 14.938], [3.159, 2.719, 15.103], [0.139, 9.407, 16.061], [4.611, 5.74, 18.544], [6.314, 6.743, 14.756], [2.524, -0.117, 13.746], [0.855, 7.545, 20.752]]}, "run_times": ["melt and quench of 2 cells with the learned potential PET-MAD, 64 runs (163 atoms): 2,132 to 4,833 s each on 4 vCPUs (AMD EPYC, Intel Xeon).", "r²SCAN relaxation, 127 runs (163 atoms): 269 to 2,180 s each on 16 vCPUs (AMD EPYC, Intel Xeon).", "HSE06 single point, 4 runs (163 atoms): 701 to 1,604 s each on 16 vCPUs (AMD EPYC, Intel Xeon)."]}